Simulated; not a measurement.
{"formula": "Y2Ir3Ge5", "space_group": "Ibam", "property": "orbital make-up of the electronic states", "method": {"name": "r²SCAN, with Löwdin's projections of the states", "program": "our DFT code", "known_error": "In our tests on 61 crystals, our DFT code and VASP agreed within 0.05 eV on a centre and 1 point on a share nine times in ten, but another choice of orbitals often changes a share by 10 to 60% of itself, and typically moves a centre by 0.1 eV, or by 0.3 for an early metal's d and 0.7 for a metal's p."}, "notes": ["Our DFT code projects the states on free atoms' orbitals, made orthogonal by Löwdin's method, and our own script averages over energy, so counts and shares are approximate.", "A shell's centre is the mean energy of the middle 80% of its filled states, over all its element's atoms, and its marks are the means around their 10% and 90% points. Its count includes its share of the bonds, so a formally empty shell has one too.", "Energies are from the Fermi level, and states are counted down to −12 eV, or −17 for Y 4d, Ge 4s and Ge 4p. A shell may have gaps between its marks, so its centre is a mean and needn't be a level. Weight in a distant band can pull a mark far out, and the centre too.", "Densities of states are of both spins, and are converged to about 5%, except beside narrow peaks and in dips. Those at the Fermi level are averaged over about 0.1 eV, so beside a steep edge they take in its tail.", "The rest of the states lies in shells that aren't named, such as most elements' outer s, or in no orbital, as between the atoms. Most metals' empty p shells aren't projected on, so their neighbours' counts and shares take in part of that weight.", "The d shell of Y is wide enough to take in part of the neighbours' states, so its weight in the filled states and at the Fermi level can be too high.", "These states are calculated without spin–orbit coupling, which would split Ir 5d."], "structure": {"cell": {"a": 10.2, "b": 11.712, "c": 6.007}, "sites": [["Y", "8j", 0.2252, 0.3662, 0], ["Ir", "4a", 0, 0, 0.25], ["Ir", "8j", 0.1116, 0.642, 0], ["Ge", "4b", 0.5, 0, 0.25], ["Ge", "8g", 0, 0.2239, 0.25], ["Ge", "8j", 0.1612, 0.0986, 0]], "relaxed_in": "r²SCAN", "starting_structure": "a calculated one from the Materials Project"}, "values": {"filled_shells": {"Y 4d": {"electrons_per_atom": 2.1, "centre_eV": -2.9, "lower_mark_eV": -8.6, "upper_mark_eV": -0.5}, "Ir 5d": {"electrons_per_atom": 8.1, "centre_eV": -3.36, "lower_mark_eV": -5.8, "upper_mark_eV": -1.4}, "Ge 4s": {"electrons_per_atom": 1.4, "centre_eV": -9.41, "lower_mark_eV": -11.9, "upper_mark_eV": -3.9}, "Ge 4p": {"electrons_per_atom": 2.8, "centre_eV": -4.06, "lower_mark_eV": -8.0, "upper_mark_eV": -1.0}}, "states_at_the_fermi_level_per_eV_per_atom": 0.34, "mean_states_per_eV_per_atom_in_ranges_from_the_fermi_level": {"−1.5 to 0 eV": 0.45, "−0.3 to 0 eV": 0.39, "0 to 0.3 eV": 0.35, "0 to 1.5 eV": 0.28}, "shares_at_the_fermi_level_percent": {"Ge 4p": 34, "Ir 5d": 30, "Y 4d": 24, "Ge 4s": 5, "the rest": 7}, "states_at_the_fermi_level_per_eV_per_atom_of_its_element": {"Y 4d": 0.42, "Ir 5d": 0.34, "Ge 4s": 0.033, "Ge 4p": 0.23}}, "ground_state": {"method": "r²SCAN", "program": "our DFT code", "energy_above_hull_meV_per_atom": 0, "magnetic_order": "none"}, "notes_on_the_results": {"notes": ["Within 1.5 eV of the Fermi level the density of states, per eV and atom and averaged over about 0.1 eV, is highest (0.57) at −1.20 eV. Within 1.5 eV of the Fermi level it is lowest (0.12) at +0.70 eV."]}, "run_times": {"this_property": ["Our DFT code, r²SCAN single point with density of states (20 atoms, 7×7×7 k-mesh, 12×12×12 k-mesh for the density of states): 96 s on 16 vCPUs (AMD EPYC)."]}}